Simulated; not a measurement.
{"material": "amorphous C₅₇Si₁₇N₁₄H₁₂ at 3.048 g/cm³", "family": "covalent amorphous films", "design": {"base": "C", "second": "H", "second_percent": 12, "third": "Si", "third_percent": 17, "fourth": "N", "fourth_percent": 14, "packing": 103}, "nominal_atomic_percent": {"C": 57.0, "H": 12.0, "N": 14.0, "Si": 17.0}, "method": "One cell of this glass, which learned potentials quenched from the melt and DFT then relaxed. One cell's values scatter about the glass's. Springs hindered gas molecules from forming while it was hot, and where there is Si they also hinder any O from bonding to C or H. The density is an input. So fast a quench leaves far more dangling bonds than a real film has, and the composition may really crystallise or unmix. VASP then calculated the cells in r²SCAN+rVV10 at one k-point, without spin. A cell counts as relaxed if no force is over 0.15 eV/Å. A learned potential proposes how the ions follow a strain or a field, and directions in which it slides are pinned. That can leave one cell's modulus a fifth too high. The moduli are Voigt's averages, an upper bound. Neighbours are counted within 0.4 Å of the sum of their covalent radii but not across four-membered rings, and their means are over the atoms other than hydrogen. The mean bond length averages each kind of bond's median, and leaves out bonds to hydrogen. The formation energy is from the elements' crystals and molecules, whose runs had their own cutoff and k-meshes, with no correction. The electrons' responses are plain r²SCAN's. The spectrum is of independent electrons on a finer mesh, with the empty bands raised by HSE06's shift. The index is at 633 nm, from ε∞ in a finite field, with that spectrum's dispersion. A defect's absorption can pull a cell's index below √ε∞.", "check_against_measurements": {"summary": "Against measurements on deposited films, at their measured densities, this method's mean error, and its root-mean-square error in a change, were: Young's modulus 15% high and 31% (9 cases, and 4 with no value); index 31% high and 76% (10 cases, and 7 with no value); dielectric constant κ 4% low and 23% (13 cases, and 1 with no value). Over amorphous materials of all sorts, they were 1% high and 2% for 50 bond lengths, and 1% high and 13% for 53 coordination numbers. The index did no better than predicting no change. No formation energy or thermal conductivity was compared.", "properties": {"Young's modulus": {"bar": "missed, with an error in a change of 31%, against a bar of 22% and 143% for predicting no change", "least_change_taken_as_resolved": "37%"}, "dielectric constant κ": {"bar": "missed, with an error in a change of 23%, against a bar of 15% and 40% for predicting no change", "least_change_taken_as_resolved": "27%"}, "mean bond length": {"bar": "missed, with an error in a change of 2.7% among films, against a bar of 2% and 22% for predicting no change", "least_change_taken_as_resolved": "4%"}, "mean coordination number": {"bar": "missed, with an error in a change of 13% (15% among films), against a bar of 10% and 69% for predicting no change", "least_change_taken_as_resolved": "17%"}}, "failed": {"refractive index": "an error in a change of 76%, against a bar of 3.5% and 18% for predicting no change"}}, "caution": "Some of these results are doubtful; see the notes after them.", "atoms_in_the_cell": {"C": 62, "H": 13, "N": 15, "Si": 19}, "density_g_per_cm3": 3.048, "youngs_modulus_gpa": 382.478, "mean_coordination": 3.615, "mean_bond_length_angstrom": 1.626, "formation_energy_ev_per_atom": 0.126, "pressure_gpa": 18.637, "bulk_modulus_gpa": 272.847, "shear_modulus_gpa": 151.014, "failures": [], "structure_from_the_learned_potential": {"cubic_cell_side_angstrom": 9.352, "positions_angstrom": {"C": [[2.173, 7.296, 5.127], [2.058, 6.97, 9.127], [8.974, 1.223, 6.927], [3.176, 9.165, 6.525], [7.533, 2.5, 3.746], [8.477, 8.318, 7.119], [7.806, 3.996, 3.407], [7.462, 2.072, 5.25], [7.528, 5.987, 6.633], [7.657, 8.488, 2.15], [1.804, 1.675, 5.098], [3.372, 9.212, 8.907], [8.256, 0.208, 6.507], [0.683, 2.615, 5.332], [0.361, 9.138, 4.224], [7.808, 7.391, 6.449], [1.428, 0.244, 4.971], [1.838, 4.521, 4.317], [3.019, 8.901, 0.973], [9.137, 4.087, 2.434], [7.099, 6.888, 0.296], [9.04, 7.884, 2.249], [0.855, 3.896, 5.137], [2.609, 8.827, 7.852], [0.334, 1.708, 2.451], [6.736, 7.967, 1.089], [9.23, 4.962, 5.25], [3.21, 1.189, 2.765], [6.981, 5.482, 5.312], [9.35, 8.189, 8.309], [0.616, 8.741, 1.243], [7.529, 0.556, 5.213], [8.137, 0.782, 0.374], [7.591, 0.639, 1.835], [8.794, 2.373, 6.072], [0.405, 7.973, 3.566], [8.383, 0.274, 4.018], [1.071, 0.731, 1.805], [1.324, 7.001, 4.024], [0.765, 5.638, 4.028], [6.291, 9.082, 4.382], [6.102, 0.784, 1.987], [7.421, 8.502, 3.602], [0.767, 3.026, 2.676], [2.485, 0.932, 1.492], [7.915, 4.783, 4.64], [9.175, 9.099, 0.086], [2.095, 3.394, 3.218], [8.317, 1.391, 2.946], [4.09, 9.336, 3.099], [8.901, 6.481, 1.905], [5.599, 9.016, 1.072], [1.89, 7.883, 1.044], [5.01, 4.943, 8.372], [8.842, 5.266, 6.702], [1.525, 7.817, 7.996], [4.271, 8.558, 1.805], [2.309, 8.64, 5.461], [8.21, 6.093, 0.791], [0.321, 5.465, 2.628], [5.456, 0.596, 3.442], [2.675, 2.109, 3.86]], "H": [[3.639, 4.219, 9.333], [8.573, 1.776, 0.264], [0.228, 5.776, 7.305], [5.794, 1.746, 1.623], [1.46, 7.259, 7.075], [1.43, 6.072, 9.231], [3.704, 8.73, 3.904], [7.358, 0.729, 8.972], [7.716, 7.548, 4.024], [0.37, 1.173, 7.697], [9.077, 7.209, 8.745], [6.542, 2.342, 3.379], [7.316, 7.784, 5.612]], "N": [[4.476, 2.753, 6.275], [5.475, 8.024, 5.024], [5.762, 0.544, 7.217], [6.867, 3.095, 7.726], [5.05, 7.383, 7.75], [2.81, 3.777, 0.455], [2.267, 2.233, 7.931], [3.325, 5.797, 2.284], [5.826, 6.111, 2.879], [2.537, 4.801, 7.099], [6.838, 3.814, 0.954], [4.831, 3.61, 2.711], [4.366, 5.479, 5.485], [4.8, 2.128, 9.238], [0.1, 3.683, 8.791]], "Si": [[2.699, 5.627, 5.542], [4.917, 8.55, 6.543], [4.679, 6.762, 1.746], [1.88, 6.56, 2.289], [1.759, 3.814, 8.3], [6.084, 2.122, 6.548], [6.296, 4.486, 2.465], [4.266, 4.406, 6.81], [5.107, 0.473, 8.817], [8.468, 4.295, 0.727], [4.019, 6.537, 8.907], [3.101, 1.972, 0.061], [3.303, 4.147, 2.123], [5.829, 3.469, 9.019], [5.558, 6.305, 4.588], [6.32, 6.268, 8.077], [8.453, 3.603, 7.367], [3.031, 1.717, 6.492], [4.505, 2.214, 3.628]]}}, "structure_relaxed_by_dft": {"cubic_cell_side_angstrom": 9.352, "positions_angstrom": {"C": [[2.213, 7.308, 5.106], [2.072, 6.974, 9.109], [8.975, 1.224, 6.941], [3.154, 9.179, 6.522], [7.55, 2.506, 3.744], [8.472, 8.304, 7.101], [7.84, 3.992, 3.409], [7.47, 2.072, 5.25], [7.528, 6.002, 6.62], [7.639, 8.459, 2.187], [1.796, 1.678, 5.081], [3.363, 9.237, 8.908], [8.26, 0.207, 6.518], [0.693, 2.622, 5.378], [0.366, 9.142, 4.167], [7.741, 7.409, 6.465], [1.434, 0.247, 4.92], [1.851, 4.514, 4.324], [3.047, 8.918, 0.979], [9.146, 4.064, 2.447], [7.092, 6.877, 0.32], [8.861, 7.666, 2.481], [0.865, 3.899, 5.158], [2.609, 8.829, 7.848], [0.348, 1.721, 2.42], [6.713, 7.949, 1.116], [9.249, 4.985, 5.249], [3.242, 1.204, 2.78], [6.994, 5.494, 5.296], [9.344, 8.1, 8.273], [0.759, 8.943, 0.988], [7.524, 0.566, 5.226], [8.139, 0.767, 0.368], [7.603, 0.61, 1.832], [8.783, 2.378, 6.089], [0.362, 7.92, 3.565], [8.376, 0.274, 4.018], [1.092, 0.731, 1.801], [1.355, 6.991, 3.988], [0.794, 5.622, 4.018], [6.266, 9.122, 4.415], [6.121, 0.779, 1.987], [7.375, 8.521, 3.648], [0.798, 3.019, 2.651], [2.52, 0.93, 1.537], [7.94, 4.794, 4.634], [9.163, 9.056, 0.051], [2.12, 3.391, 3.233], [8.323, 1.389, 2.94], [4.113, 9.328, 3.102], [8.838, 6.408, 1.978], [5.608, 9.021, 1.075], [1.889, 7.938, 0.988], [4.984, 4.941, 8.419], [8.862, 5.313, 6.688], [1.528, 7.804, 7.968], [4.288, 8.574, 1.792], [2.3, 8.642, 5.448], [8.147, 6.041, 0.832], [0.363, 5.424, 2.607], [5.462, 0.61, 3.443], [2.691, 2.117, 3.886]], "H": [[3.631, 4.232, 9.335], [8.63, 1.74, 0.288], [0.241, 5.835, 7.289], [5.821, 1.747, 1.617], [1.497, 7.248, 7.039], [1.452, 6.07, 9.238], [3.729, 8.679, 3.878], [7.353, 0.769, 8.968], [7.621, 7.577, 4.116], [0.368, 1.184, 7.716], [9.067, 7.117, 8.655], [6.549, 2.344, 3.397], [7.138, 7.836, 5.724]], "N": [[4.456, 2.743, 6.321], [5.441, 8.04, 5.022], [5.762, 0.54, 7.225], [6.845, 3.127, 7.711], [5.013, 7.348, 7.726], [2.802, 3.789, 0.459], [2.258, 2.233, 7.937], [3.331, 5.839, 2.229], [5.832, 6.115, 2.87], [2.555, 4.811, 7.112], [6.846, 3.734, 0.962], [4.852, 3.656, 2.705], [4.396, 5.464, 5.491], [4.789, 2.133, 9.253], [0.092, 3.692, 8.767]], "Si": [[2.72, 5.643, 5.541], [4.892, 8.553, 6.551], [4.707, 6.787, 1.731], [1.861, 6.602, 2.255], [1.751, 3.816, 8.294], [6.073, 2.128, 6.542], [6.336, 4.493, 2.448], [4.277, 4.4, 6.825], [5.113, 0.497, 8.826], [8.469, 4.266, 0.732], [4.008, 6.525, 8.909], [3.086, 1.984, 0.076], [3.308, 4.179, 2.139], [5.825, 3.456, 9.033], [5.557, 6.312, 4.578], [6.312, 6.253, 8.078], [8.435, 3.642, 7.343], [3.008, 1.723, 6.489], [4.506, 2.231, 3.573]]}}, "notes_on_the_results": {"known_limit": "A later test found that the cells of amorphous C₅₇Si₁₇N₁₄H₁₂ at 3.048 g/cm³ (a packing of 103) have partly unmixed. On average, C is 76% of the atoms in a cell's richer half and 32% in the other, where a random mix would give about 65% and 49%. The means over the cells may therefore depend on their size, and needn't be a uniform film's. "}, "run_times": ["melt and quenches on learned NEPs in LAMMPS, and an anneal on PET-MAD-S 1.6, 6 runs (107 to 109 atoms): 6,045 to 7,665 s each on 4 vCPUs (AMD EPYC).", "r²SCAN+rVV10 relaxation in VASP, 6 runs (107 to 109 atoms): 328 to 674 s each on 16 vCPUs (AMD EPYC).", "r²SCAN response to a field in VASP, with no result, 2 runs: 92 to 1,796 s each on 16 vCPUs (AMD EPYC).", "r²SCAN+rVV10 elastic constants in VASP, 6 runs (107 to 109 atoms): 489 to 1,489 s each on 16 vCPUs (AMD EPYC).", "HSE06 levels in VASP, 4 runs (107 to 109 atoms): 68 to 360 s each on 16 vCPUs (AMD EPYC).", "r²SCAN optical spectrum in VASP, 4 runs (107 to 109 atoms): 297 to 454 s each on 16 vCPUs (AMD EPYC).", "r²SCAN response to a field in VASP, 2 runs (107 to 109 atoms): 914 to 1,004 s each on 16 vCPUs (AMD EPYC).", "r²SCAN+rVV10 force constants in VASP, 2 runs (107 to 109 atoms): 511 to 586 s each on 16 vCPUs (AMD EPYC)."]}